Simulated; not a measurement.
{"formula": "Cs3K2NpO6", "space_group": "C2/m", "property": "refractive index and optical absorption", "method": {"name": "r²SCAN with spin–orbit coupling, by independent particles, with the shift that would give HSE06's gap without the coupling, and without excitons, local fields or phonons", "program": "dft", "known_error": "In our tests it missed 15 measured gaps of compounds of Tl, Pb or Bi by 0.4 eV on average, mostly too low, and eight refractive indices were 4% too high."}, "notes": ["Each transition is smeared by 0.1 eV, which limits how well an onset is placed.", "The remaining notes are on the crystal's structure and ground state.", "Where empty 5f levels set the gap, that in r²SCAN can be far narrower than a hybrid functional's, and we haven't tested it against measurement.", "With spin–orbit coupling a gap in r²SCAN is usually too narrow, so it needn't be nearer the real one than the gap without."], "caution": "Some of these results are doubtful; see the notes after them.", "values": {"refractive_index_at_long_wavelengths": 1.84, "electronic_permittivity": 3.38, "refractive_index_at_589_nm": 1.89, "refractive_index_at_589_nm_by_polarisation": {"along a": 1.87, "along b": 1.88, "perpendicular to the ab plane": 1.91}, "birefringence_at_long_wavelengths": 0.03, "birefringence_at_589_nm": 0.036, "abbe_number": 23, "onset_of_direct_absorption_at_1_per_μm_eV": 3.44, "onset_above_band_gap_eV": 0.49, "onset_of_direct_absorption_at_10_per_μm_eV": 4.61, "direct_absorption_at_589_nm_per_μm": 0, "efficiency_of_an_ideal_solar_cell_0.5_μm_thick_by_direct_absorption_percent": 2.4}, "structure": {"cell": {"a": 6.655, "b": 11.506, "c": 6.906, "beta": 107.85}, "sites": [["Cs", "2a", 0, 0, 0], ["Cs", "4g", 0, 0.3268, 0], ["K", "4h", 0, 0.1661, 0.5], ["Np", "2d", 0, 0.5, 0.5], ["O", "4i", 0.313, 0, 0.6868], ["O", "8j", 0.1843, 0.3754, 0.6756]], "relaxed_in": "r²SCAN", "starting_structure": "a calculated one from the Alexandria database"}, "ground_state": {"method": "r²SCAN", "program": "dft", "energy_above_hull_meV_per_atom": 7, "magnetic_order": "none"}, "notes_on_the_results": {"notes": ["Every transition is moved up by 1.72 eV, which without the coupling would make the least direct gap 3.30 eV, as in HSE06. The coupling narrows r²SCAN's least direct gap by 0.32 eV, to 1.25 eV, which the shift makes 2.98 eV. It narrows r²SCAN's band gap by 0.33 eV, and the same change turns the 3.28 eV in HSE06 into 2.95 eV.", "Direct absorption that is under 1 per μm, but can still matter in a thick piece, begins at the least direct gap of 2.98 eV.", "Some polarisation reaches 1 per μm at 3.04 eV, but from 3.23 to 3.42 eV none does, and only at 3.45 eV do they all. The first polarisation lies at 46° from c and the last along b, 90° apart. In between, the strongest absorption falls back to 0.25 per μm, at 3.35 eV.", "Up to 10 eV, the mean ε₂, smoothed by 0.1 eV, has 5 peaks, of which the lowest in energy and the most prominent are 0.52 at 3.6 eV, 4.1 at 4.8 eV, 4.0 at 7.3 eV and 4.3 at 8.6 eV.", "Sunlight (AM1.5G) offers 2.1 mA/cm² above the band gap of 2.95 eV, of which a film 500 nm thick on a mirror, with no reflection at its front, absorbs 1.0. With only the radiative loss of a perfect absorber with that gap, a film's efficiency would be 2.4%. That is as uncertain as the absorption near the edge.", "Without the coupling, by the same functional and shift, absorption would reach 1 per μm at 4.23 eV, which is 0.95 eV above its band gap of 3.28 eV; the index at 589 nm would be 1.89; the Abbe number would be 25.1; a film's efficiency would be 0.2%.", "With an empty 5f shell, the real absorption can begin far under HSE06's gap. UO₃'s begins about 1 eV under it (Wei et al., Chem. Sci. 16, 6744, 2025), and uranyl salts absorb from 2.5 eV (Skrodzki et al., Sci. Rep. 8, 11629, 2018), though our HSE06 gives UO₂F₂ a gap of 5.0 eV. The shift exceeds the unshifted direct gap with the coupling, so the strength of the absorption near the edge is uncertain. r²SCAN misplaces the f levels of Np, so the transitions from or to them are unreliable.", "A weaker band lies below the main absorption, and the onset at 1 per μm may be either's."]}, "run_times": {"this_property": ["r²SCAN single point (12 atoms, 36 k-points): 10 s on 4 vCPUs (Intel Xeon).", "HSE06 single point with band energies (12 atoms, 36 k-points, bands at 4 k-points): 51 s on 16 vCPUs (AMD EPYC).", "r²SCAN+SOC single point with band energies (12 atoms, 36 k-points, with a search for the band edges over many further k-points): 4.2 min on 16 vCPUs (Intel Xeon).", "r²SCAN+SOC single point with independent-particle optics (12 atoms, 63 k-points, 1,701-point k-mesh for the optics, 122 empty bands): 31 min on 32 vCPUs (Intel Xeon).", "r²SCAN single point with independent-particle optics (12 atoms, 63 k-points, 1,701-point k-mesh for the optics, 61 empty bands): 97 s on 16 vCPUs (AMD EPYC).", "r²SCAN single point with independent-particle optics (12 atoms, 84 k-points, 61 empty bands, k·p interpolation between the k-points): 7.0 min on 4 vCPUs (Intel Xeon).", "Together these used 19 vCPU-hours."]}}